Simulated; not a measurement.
{"material": "Pnma GeSe(001) on P2₁3 FeSi(110)", "family": "junctions of semiconductors and insulators", "design": {"substrate": "FeSi", "film": "GeSe", "fit": 1}, "method": "One abrupt interface between two stoichiometric slabs in vacuum, at 0 K, with the film strained to the substrate. Indices are on the axes of each space group's standard setting. Each crystal was relaxed beforehand in r²SCAN+rVV10 in VASP. The learned potential PET-MAD ranked its faces and endings, and with D3 chose the arrangement, and but for magnetic metals and some other magnets set the film's thinning and inner displacements and each slab's far face, which DFT holds as they are. r²SCAN+rVV10 in our DFT code (PAW, 480 eV, dipole correction) relaxed up to 6 Å on each side of the interface, and the same atoms of each slab alone, for up to three pairs of endings. The values are those of the pair with the highest work of separation less the cost of its two cuts, which is the potential's less what the bare slabs gain in DFT. Band edges are those of the unstrained bulk crystals in HSE06, plus any spin–orbit shift from r²SCAN in VASP, lined up by the atoms' potentials in each slab's middle, and followed to the interface along any field there.", "check_against_measurements": {"summary": "The valence offsets were compared with published measurements on 103 pairs, whatever face was measured, and the conduction offsets on 40, many of them derived from measured gaps. They were 0.91 and 0.93 eV off (root mean square). Half of the valence offsets were within 0.38 eV, but 19 missed by over 1 eV, and the worst by 3.9 eV. Sorted afterwards, those with a face that is said to be made neutral by a partly filled plane, or with a warning of a field, did no better than predicting no change, and those with a gap of over 6 eV were about 1.2 eV off. The work and the dipole are unchecked. About a fifth of the library was added after this comparison: most of its magnets, ordered alloys and semimetals, every crystal of over 24 atoms, and those with Pr, Nd or a noble gas.", "properties": {"valence offset": {"bar": "missed, with a mean error in a change of 0.92 eV, against a bar of 0.35 and 1.76 for predicting no change", "least_change_taken_as_resolved": "0.95 eV"}, "conduction offset": {"bar": "missed, with a mean error in a change of 0.70 eV, against a bar of 0.35 and 1.42 for predicting no change", "least_change_taken_as_resolved": "0.95 eV"}}}, "warnings": ["FeSi is taken to have no magnetic order, and so has no spin here, whether or not r²SCAN would give it a moment.", "Nothing tests how far the two crystals would react in time, or whether this interface could be grown. Other faces, endings or oxygen contents can give very different values."], "caution": "Some of these results are doubtful; see the notes after them.", "substrate": {"formula": "FeSi", "space_group": "P2_13", "lattice_lengths_A": [4.399, 4.399, 4.399], "face": "(110)", "cells_in_the_ending": 1, "outer_planes_before_relaxing": "Si, FeSi at 0.6 Å, Fe₂ at 1.3 Å, FeSi at 2.1 Å", "on_the_relaxed_bare_face": "each element's outermost atom lies at a depth of 0.0 Å for Si and 0.6 Å for Fe", "hse06_gap_eV": 1.46, "r2scan_rvv10_gap_without_spin_orbit_coupling_eV": 0.33, "spin_orbit_coupling_included": false, "bare_ionisation_energy_eV": 5.95, "bare_electron_affinity_eV": 4.5}, "film": {"formula": "GeSe", "space_group": "Pnma", "lattice_lengths_A": [10.904, 3.785, 4.571], "face": "(001)", "cells_in_the_ending": 1, "outer_planes_before_relaxing": "Ge, Se₂ at 1.8 Å, Ge at 2.3 Å", "on_the_relaxed_bare_face": "each element's outermost atom lies at a depth of 0.0 Å for Ge and 1.3 Å for Se", "note": "The lattice lengths are the unstrained crystal's, and the bare levels the strained film's.", "hse06_gap_eV": 1.33, "r2scan_rvv10_gap_without_spin_orbit_coupling_eV": 1.04, "spin_orbit_coupling_included": true, "bare_ionisation_energy_eV": 4.86, "bare_electron_affinity_eV": 3.53}, "fit": "2 cells of GeSe(001) on 3 of FeSi(110), with [010] along [1-11], in 82.1 Å² and 272 atoms; the film is strained by +0.6% and −1.2% in the plane and +0.1% along its normal", "values": {"valence_offset_eV": -0.18, "conduction_offset_eV": -0.3, "work_of_separation_J_per_m2": 1.22, "shortest_distance_across_A": 2.28, "interface_dipole_eV": -1.28, "alignment": "staggered (type II), with the lower conduction edge in GeSe and the higher valence edge in FeSi"}, "standard_errors": {}, "definitions": {"valence_offset_eV": "The film's valence edge less the substrate's.", "conduction_offset_eV": "The film's conduction edge less the substrate's.", "work_of_separation_J_per_m2": "The energy to part the interface into two relaxed slabs, with the film still strained.", "shortest_distance_across_A": "The shortest distance between an atom of the substrate and one of the film.", "interface_dipole_eV": "How far joining raises the film's levels against the substrate's, from where a common vacuum level puts them."}, "search": ["the learned potential PET-MAD, with D3's dispersion, relaxed 32 placings, and has a work of separation of 1.28 J/m² for this one", "FeSi ends, before relaxing and in one cell of its face, in Si, FeSi at 0.6 Å, Fe₂ at 1.3 Å, FeSi at 2.1 Å", "GeSe ends, before relaxing and in one cell of its face, in Ge, Se₂ at 1.8 Å, Ge at 2.3 Å"], "other_endings": [], "bonding": "shortest distance across 2.28 Å (Ge–Fe, the film's atom first); contacts within 1.17 times their covalent radii and 0.7 Å of both atoms' shortest: Ge–Fe 6.1 per nm² at 2.28–2.37 Å, Se–Si 2.4 per nm² at 2.37–2.52 Å, Se–Fe 4.9 per nm² at 2.42–2.48 Å, Ge–Si 3.7 per nm² at 2.48–2.66 Å", "structure": {"cell_A": [[4.399, 6.221, 0.0], [-8.797, 6.221, 0.0], [0.0, 0.0, 61.44]], "symbols": "Si Fe Si Fe Fe Fe Si Si Si Fe Si Fe Fe Fe Si Si Si Fe Si Fe Fe Fe Si Si Si Fe Si Fe Fe Fe Si Si Si Fe Si Fe Fe Fe Si Si Si Fe Si Fe Fe Fe Si Si Si Fe Si Fe Fe Fe Si Si Si Fe Si Fe Fe Fe Si Si Si Fe Si Fe Fe Fe Si Si Si Fe Si Fe Fe Fe Si Si Si Fe Si Fe Fe Fe Si Si Si Fe Si Fe Fe Fe Si Si Si Fe Si Fe Fe Fe Si Si Si Fe Si Fe Fe Fe Si Si Si Fe Si Fe Fe Fe Si Si Si Fe Si Fe Fe Fe Si Si Si Fe Si Fe Fe Fe Si Si Si Fe Si Fe Fe Fe Si Si Si Fe Si Fe Fe Fe Si Si Si Fe Si Fe Fe Fe Si Si Si Fe Si Fe Fe Fe Si Si Si Fe Si Fe Fe Fe Si Si Si Fe Si Fe Fe Fe Si Si Si Fe Si Fe Fe Fe Si Si Ge Se Se Ge Ge Se Se Ge Ge Se Se Ge Ge Se Se Ge Ge Se Se Ge Ge Se Se Ge Ge Se Se Ge Ge Se Se Ge Ge Se Se Ge Ge Se Se Ge Ge Se Se Ge Ge Se Se Ge Ge Se Se Ge Ge Se Se Ge Ge Se Se Ge Ge Se Se Ge Ge Se Se Ge Ge Se Se Ge Ge Se Se Ge Ge Se Se Ge", "substrate_atoms": 192, "positions_from_the_learned_potential_A": [[-1.74, 6.09, 6.59], [-3.93, 11.78, 7.16], [-2.65, 9.9, 7.18], [-0.47, 9.41, 7.81], [-2.67, 7.75, 7.97], [-6.1, 5.34, 8.72], [-0.42, 7.24, 8.5], [-3.99, 10.91, 9.25], [-1.79, 9.3, 9.62], [-3.92, 8.62, 10.19], [-2.6, 6.81, 10.19], [-0.49, 6.23, 10.9], [-2.69, 10.88, 11.07], [-1.71, 8.47, 11.75], [-4.8, 4.09, 11.75], [-4.0, 7.78, 12.31], [-1.8, 6.22, 12.73], [-3.9, 11.74, 13.3], [-2.6, 9.9, 13.3], [-0.5, 9.33, 14.0], [-2.7, 7.78, 14.15], [-6.1, 5.37, 14.85], [-0.4, 7.21, 14.85], [-4.0, 10.89, 15.42], [-1.8, 9.33, 15.84], [-3.9, 8.63, 16.41], [-2.6, 6.79, 16.41], [-0.5, 6.22, 17.11], [-2.7, 10.89, 17.26], [-1.7, 8.48, 17.96], [-4.8, 4.1, 17.96], [-4.0, 7.78, 18.53], [-1.8, 6.22, 18.95], [-3.9, 11.74, 19.52], [-2.6, 9.9, 19.52], [-0.5, 9.33, 20.22], [-2.7, 7.78, 20.37], [-6.1, 5.37, 21.07], [-0.4, 7.21, 21.07], [-4.0, 10.89, 21.64], [-1.8, 9.33, 22.06], [-3.9, 8.63, 22.63], [-2.6, 6.79, 22.63], [-0.5, 6.22, 23.33], [-2.7, 10.89, 23.48], [-1.7, 8.48, 24.18], [-4.8, 4.1, 24.18], [-4.0, 7.78, 24.75], [-1.8, 6.22, 25.17], [-3.9, 11.74, 25.72], [-2.59, 9.91, 25.73], [-0.49, 9.33, 26.44], [-2.69, 7.78, 26.58], [-6.09, 5.36, 27.26], [-0.4, 7.2, 27.3], [-3.98, 10.92, 27.84], [-1.79, 9.31, 28.28], [-3.88, 8.68, 28.81], [-2.65, 6.78, 28.74], [-4.84, 6.33, 29.5], [-2.67, 10.88, 29.65], [-1.72, 8.47, 30.48], [-4.94, 4.2, 30.18], [-4.04, 7.97, 30.95], [-6.14, 6.09, 6.59], [0.47, 5.55, 7.16], [1.75, 3.68, 7.18], [-4.87, 9.41, 7.81], [-7.07, 7.75, 7.97], [2.7, 5.34, 8.72], [-4.82, 7.24, 8.5], [0.41, 4.69, 9.25], [-6.19, 9.3, 9.62], [0.48, 2.4, 10.19], [-7.0, 6.81, 10.19], [-4.89, 6.23, 10.9], [1.71, 4.66, 11.07], [-6.11, 8.47, 11.75], [-4.8, 10.31, 11.75], [0.4, 1.56, 12.31], [-6.2, 6.22, 12.73], [0.5, 5.52, 13.3], [1.8, 3.68, 13.3], [-4.9, 9.33, 14.0], [-7.09, 7.78, 14.15], [2.7, 5.37, 14.85], [-4.8, 7.21, 14.85], [0.4, 4.67, 15.42], [-6.2, 9.33, 15.84], [0.5, 2.41, 16.41], [-7.0, 6.79, 16.41], [-4.9, 6.22, 17.11], [1.7, 4.67, 17.26], [-6.1, 8.48, 17.96], [-4.8, 10.32, 17.96], [0.4, 1.56, 18.53], [-6.2, 6.22, 18.95], [0.5, 5.52, 19.52], [1.8, 3.68, 19.52], [-4.9, 9.33, 20.22], [-7.09, 7.78, 20.37], [2.7, 5.37, 21.07], [-4.8, 7.21, 21.07], [0.4, 4.67, 21.64], [-6.2, 9.33, 22.06], [0.5, 2.41, 22.63], [-7.0, 6.79, 22.63], [-4.9, 6.22, 23.33], [1.7, 4.67, 23.48], [-6.1, 8.48, 24.18], [-4.8, 10.32, 24.18], [0.4, 1.56, 24.75], [-6.2, 6.22, 25.17], [0.49, 5.52, 25.73], [1.79, 3.68, 25.73], [-4.89, 9.34, 26.43], [-7.09, 7.78, 26.59], [2.67, 5.35, 27.26], [-4.8, 7.21, 27.28], [0.41, 4.68, 27.85], [-6.22, 9.32, 28.25], [0.47, 2.43, 28.85], [-6.95, 6.8, 28.85], [3.94, 6.23, 29.45], [1.73, 4.62, 29.69], [-6.13, 8.56, 30.41], [-4.77, 10.39, 30.26], [0.66, 1.25, 30.86], [2.65, 6.09, 6.59], [-3.93, 5.55, 7.16], [-2.65, 3.68, 7.18], [-0.47, 3.19, 7.81], [1.73, 7.75, 7.97], [-1.7, 5.34, 8.72], [-0.42, 1.02, 8.5], [-3.99, 4.69, 9.25], [-1.79, 3.08, 9.62], [0.48, 8.62, 10.19], [1.8, 6.81, 10.19], [3.91, 6.23, 10.9], [-2.69, 4.66, 11.07], [-1.71, 2.25, 11.75], [-0.4, 4.09, 11.75], [0.4, 7.78, 12.31], [2.6, 6.22, 12.73], [-3.9, 5.52, 13.3], [-2.6, 3.68, 13.3], [-0.5, 3.11, 14.0], [1.7, 7.78, 14.15], [-1.7, 5.37, 14.85], [-0.4, 0.99, 14.85], [-4.0, 4.67, 15.42], [-1.8, 3.11, 15.84], [0.5, 8.63, 16.41], [1.8, 6.79, 16.41], [3.9, 6.22, 17.11], [-2.7, 4.67, 17.26], [-1.7, 2.26, 17.96], [-0.4, 4.1, 17.96], [0.4, 7.78, 18.53], [2.6, 6.22, 18.95], [-3.9, 5.52, 19.52], [-2.6, 3.68, 19.52], [-0.5, 3.11, 20.22], [1.7, 7.78, 20.37], [-1.7, 5.37, 21.07], [-0.4, 0.99, 21.07], [-4.0, 4.67, 21.64], [-1.8, 3.11, 22.06], [0.5, 8.63, 22.63], [1.8, 6.79, 22.63], [3.9, 6.22, 23.33], [-2.7, 4.67, 23.48], [-1.7, 2.26, 24.18], [-0.4, 4.1, 24.18], [0.4, 7.78, 24.75], [2.6, 6.22, 25.17], [-3.9, 5.52, 25.73], [-2.6, 3.67, 25.74], [-0.5, 3.11, 26.44], [1.7, 7.77, 26.6], [-1.71, 5.35, 27.27], [-0.4, 0.97, 27.29], [-3.97, 4.68, 27.84], [-1.79, 3.06, 28.3], [0.51, 8.62, 28.86], [1.84, 6.76, 28.89], [-0.55, 6.21, 29.55], [-2.72, 4.61, 29.74], [-1.69, 2.23, 30.6], [-0.39, 4.07, 30.23], [0.56, 7.52, 30.86], [-7.17, 6.32, 54.85], [-6.9, 8.47, 53.5], [-5.36, 5.05, 53.57], [-0.19, 3.72, 52.99], [-4.58, 6.83, 51.9], [-1.03, 1.98, 51.34], [-2.56, 5.4, 51.25], [-7.77, 6.75, 50.7], [-3.43, 3.69, 49.56], [-6.94, 8.5, 49.02], [-5.45, 5.11, 48.9], [-0.18, 3.7, 48.42], [-4.57, 6.81, 47.2], [-1.06, 2.0, 46.72], [-2.54, 5.39, 46.61], [-7.82, 6.8, 46.14], [-3.42, 3.69, 44.91], [-6.94, 8.5, 44.44], [-5.45, 5.11, 44.32], [-0.18, 3.7, 43.85], [-4.57, 6.81, 42.62], [-1.06, 2.0, 42.15], [-2.54, 5.39, 42.03], [-7.82, 6.8, 41.56], [-3.42, 3.69, 40.33], [-6.94, 8.5, 39.86], [-5.45, 5.11, 39.74], [-0.18, 3.7, 39.27], [-4.57, 6.81, 38.05], [-1.06, 2.0, 37.57], [-2.51, 5.39, 37.4], [-7.87, 6.79, 37.01], [-3.46, 3.65, 35.8], [-6.84, 8.37, 35.23], [-5.5, 5.11, 35.31], [0.2, 3.53, 34.09], [-4.56, 6.87, 33.67], [-0.74, 1.52, 32.75], [-2.32, 5.37, 33.46], [-2.95, 3.67, 31.84], [-4.97, 9.43, 54.85], [-4.7, 11.58, 53.5], [-3.16, 8.16, 53.57], [2.01, 6.83, 52.99], [-2.39, 9.94, 51.9], [1.17, 5.09, 51.34], [-0.37, 8.51, 51.25], [-5.57, 9.86, 50.7], [-1.23, 6.8, 49.56], [-4.74, 11.61, 49.02], [-3.26, 8.22, 48.9], [2.02, 6.81, 48.42], [-2.37, 9.92, 47.2], [1.14, 5.11, 46.72], [-0.34, 8.5, 46.61], [-5.62, 9.91, 46.14], [-1.22, 6.8, 44.91], [-4.74, 11.61, 44.44], [-3.26, 8.22, 44.32], [2.02, 6.81, 43.85], [-2.37, 9.92, 42.62], [1.14, 5.11, 42.15], [-0.34, 8.5, 42.03], [-5.62, 9.91, 41.56], [-1.22, 6.8, 40.33], [-4.74, 11.61, 39.86], [-3.26, 8.22, 39.74], [2.02, 6.81, 39.27], [-2.37, 9.92, 38.05], [1.14, 5.11, 37.57], [-0.31, 8.52, 37.58], [-5.66, 9.85, 37.01], [-1.08, 6.84, 35.84], [-4.78, 11.53, 35.27], [-3.18, 8.29, 35.23], [2.09, 6.02, 33.82], [-2.75, 10.27, 33.65], [1.86, 3.97, 32.03], [-0.63, 8.8, 32.64], [-2.17, 6.32, 31.22]], "relaxed_positions_A": [[-1.74, 6.09, 6.59], [-3.93, 11.78, 7.16], [-2.65, 9.9, 7.18], [-0.47, 9.41, 7.81], [-2.67, 7.75, 7.97], [-6.1, 5.34, 8.72], [-0.42, 7.24, 8.5], [-3.99, 10.91, 9.25], [-1.79, 9.3, 9.62], [-3.92, 8.62, 10.19], [-2.6, 6.81, 10.19], [-0.49, 6.23, 10.9], [-2.69, 10.88, 11.07], [-1.71, 8.47, 11.75], [-4.8, 4.09, 11.75], [-4.0, 7.78, 12.31], [-1.8, 6.22, 12.73], [-3.9, 11.74, 13.3], [-2.6, 9.9, 13.3], [-0.5, 9.33, 14.0], [-2.7, 7.78, 14.15], [-6.1, 5.37, 14.85], [-0.4, 7.21, 14.85], [-4.0, 10.89, 15.42], [-1.8, 9.33, 15.84], [-3.9, 8.63, 16.41], [-2.6, 6.79, 16.41], [-0.5, 6.22, 17.11], [-2.7, 10.89, 17.26], [-1.7, 8.48, 17.96], [-4.8, 4.1, 17.96], [-4.0, 7.78, 18.53], [-1.8, 6.22, 18.95], [-3.9, 11.74, 19.52], [-2.6, 9.9, 19.52], [-0.5, 9.33, 20.22], [-2.7, 7.78, 20.37], [-6.1, 5.37, 21.07], [-0.4, 7.21, 21.07], [-4.0, 10.89, 21.64], [-1.8, 9.33, 22.06], [-3.9, 8.63, 22.63], [-2.6, 6.79, 22.63], [-0.5, 6.22, 23.33], [-2.7, 10.89, 23.48], [-1.7, 8.48, 24.18], [-4.8, 4.1, 24.18], [-4.0, 7.78, 24.75], [-1.8, 6.22, 25.17], [-3.9, 11.74, 25.73], [-2.6, 9.91, 25.74], [-0.49, 9.33, 26.45], [-2.69, 7.78, 26.58], [-6.09, 5.38, 27.27], [-0.4, 7.19, 27.3], [-3.98, 10.93, 27.85], [-1.79, 9.34, 28.29], [-3.88, 8.7, 28.82], [-2.66, 6.79, 28.74], [-4.83, 6.36, 29.56], [-2.68, 10.89, 29.68], [-1.7, 8.48, 30.53], [-4.97, 4.24, 30.22], [-4.05, 8.05, 30.99], [-6.14, 6.09, 6.59], [0.47, 5.55, 7.16], [1.75, 3.68, 7.18], [-4.87, 9.41, 7.81], [-7.07, 7.75, 7.97], [2.7, 5.34, 8.72], [-4.82, 7.24, 8.5], [0.41, 4.69, 9.25], [-6.19, 9.3, 9.62], [0.48, 2.4, 10.19], [-7.0, 6.81, 10.19], [-4.89, 6.23, 10.9], [1.71, 4.66, 11.07], [-6.11, 8.47, 11.75], [-4.8, 10.31, 11.75], [0.4, 1.56, 12.31], [-6.2, 6.22, 12.73], [0.5, 5.52, 13.3], [1.8, 3.68, 13.3], [-4.9, 9.33, 14.0], [-7.09, 7.78, 14.15], [2.7, 5.37, 14.85], [-4.8, 7.21, 14.85], [0.4, 4.67, 15.42], [-6.2, 9.33, 15.84], [0.5, 2.41, 16.41], [-7.0, 6.79, 16.41], [-4.9, 6.22, 17.11], [1.7, 4.67, 17.26], [-6.1, 8.48, 17.96], [-4.8, 10.32, 17.96], [0.4, 1.56, 18.53], [-6.2, 6.22, 18.95], [0.5, 5.52, 19.52], [1.8, 3.68, 19.52], [-4.9, 9.33, 20.22], [-7.09, 7.78, 20.37], [2.7, 5.37, 21.07], [-4.8, 7.21, 21.07], [0.4, 4.67, 21.64], [-6.2, 9.33, 22.06], [0.5, 2.41, 22.63], [-7.0, 6.79, 22.63], [-4.9, 6.22, 23.33], [1.7, 4.67, 23.48], [-6.1, 8.48, 24.18], [-4.8, 10.32, 24.18], [0.4, 1.56, 24.75], [-6.2, 6.22, 25.17], [0.49, 5.52, 25.74], [1.8, 3.68, 25.73], [-4.89, 9.34, 26.44], [-7.09, 7.78, 26.6], [2.67, 5.35, 27.27], [-4.8, 7.22, 27.31], [0.41, 4.68, 27.85], [-6.2, 9.34, 28.28], [0.48, 2.43, 28.86], [-6.95, 6.79, 28.85], [3.92, 6.26, 29.48], [1.7, 4.64, 29.72], [-6.14, 8.6, 30.47], [-4.77, 10.42, 30.28], [0.68, 1.27, 30.87], [2.65, 6.09, 6.59], [-3.93, 5.55, 7.16], [-2.65, 3.68, 7.18], [-0.47, 3.19, 7.81], [1.73, 7.75, 7.97], [-1.7, 5.34, 8.72], [-0.42, 1.02, 8.5], [-3.99, 4.69, 9.25], [-1.79, 3.08, 9.62], [0.48, 8.62, 10.19], [1.8, 6.81, 10.19], [3.91, 6.23, 10.9], [-2.69, 4.66, 11.07], [-1.71, 2.25, 11.75], [-0.4, 4.09, 11.75], [0.4, 7.78, 12.31], [2.6, 6.22, 12.73], [-3.9, 5.52, 13.3], [-2.6, 3.68, 13.3], [-0.5, 3.11, 14.0], [1.7, 7.78, 14.15], [-1.7, 5.37, 14.85], [-0.4, 0.99, 14.85], [-4.0, 4.67, 15.42], [-1.8, 3.11, 15.84], [0.5, 8.63, 16.41], [1.8, 6.79, 16.41], [3.9, 6.22, 17.11], [-2.7, 4.67, 17.26], [-1.7, 2.26, 17.96], [-0.4, 4.1, 17.96], [0.4, 7.78, 18.53], [2.6, 6.22, 18.95], [-3.9, 5.52, 19.52], [-2.6, 3.68, 19.52], [-0.5, 3.11, 20.22], [1.7, 7.78, 20.37], [-1.7, 5.37, 21.07], [-0.4, 0.99, 21.07], [-4.0, 4.67, 21.64], [-1.8, 3.11, 22.06], [0.5, 8.63, 22.63], [1.8, 6.79, 22.63], [3.9, 6.22, 23.33], [-2.7, 4.67, 23.48], [-1.7, 2.26, 24.18], [-0.4, 4.1, 24.18], [0.4, 7.78, 24.75], [2.6, 6.22, 25.17], [-3.9, 5.52, 25.73], [-2.6, 3.67, 25.74], [-0.5, 3.1, 26.44], [1.7, 7.77, 26.61], [-1.72, 5.35, 27.28], [-0.39, 0.97, 27.31], [-3.99, 4.7, 27.85], [-1.79, 3.05, 28.28], [0.49, 8.63, 28.88], [1.82, 6.76, 28.87], [-0.57, 6.21, 29.56], [-2.73, 4.59, 29.74], [-1.69, 2.23, 30.59], [-0.42, 4.08, 30.22], [0.57, 7.5, 30.87], [-7.17, 6.3, 54.82], [-6.9, 8.44, 53.47], [-5.36, 5.02, 53.54], [-0.19, 3.7, 52.96], [-4.59, 6.81, 51.87], [-1.03, 1.96, 51.3], [-2.57, 5.38, 51.21], [-7.77, 6.73, 50.66], [-3.44, 3.66, 49.53], [-6.94, 8.48, 48.98], [-5.46, 5.09, 48.86], [-0.18, 3.68, 48.39], [-4.58, 6.79, 47.16], [-1.06, 1.98, 46.69], [-2.55, 5.37, 46.57], [-7.82, 6.77, 46.1], [-3.42, 3.67, 44.87], [-6.94, 8.48, 44.4], [-5.46, 5.09, 44.29], [-0.18, 3.68, 43.81], [-4.58, 6.79, 42.59], [-1.06, 1.98, 42.11], [-2.55, 5.37, 41.99], [-7.82, 6.77, 41.52], [-3.42, 3.67, 40.3], [-6.94, 8.48, 39.83], [-5.46, 5.09, 39.71], [-0.18, 3.68, 39.23], [-4.58, 6.79, 38.01], [-1.06, 1.98, 37.53], [-2.51, 5.37, 37.41], [-7.87, 6.75, 36.93], [-3.46, 3.64, 35.79], [-6.86, 8.37, 35.19], [-5.5, 5.09, 35.35], [0.2, 3.59, 34.06], [-4.59, 6.83, 33.65], [-0.76, 1.51, 32.74], [-2.3, 5.37, 33.47], [-2.95, 3.64, 31.85], [-4.97, 9.41, 54.82], [-4.7, 11.55, 53.47], [-3.16, 8.13, 53.54], [2.01, 6.81, 52.96], [-2.39, 9.92, 51.87], [1.17, 5.07, 51.3], [-0.37, 8.49, 51.21], [-5.57, 9.84, 50.66], [-1.24, 6.77, 49.53], [-4.74, 11.59, 48.98], [-3.26, 8.2, 48.86], [2.02, 6.79, 48.39], [-2.38, 9.9, 47.16], [1.14, 5.09, 46.69], [-0.35, 8.48, 46.57], [-5.62, 9.88, 46.1], [-1.22, 6.78, 44.87], [-4.74, 11.59, 44.4], [-3.26, 8.2, 44.29], [2.02, 6.79, 43.81], [-2.38, 9.9, 42.59], [1.14, 5.09, 42.11], [-0.35, 8.48, 41.99], [-5.62, 9.88, 41.52], [-1.22, 6.78, 40.3], [-4.74, 11.59, 39.83], [-3.26, 8.2, 39.71], [2.02, 6.79, 39.23], [-2.38, 9.9, 38.01], [1.14, 5.09, 37.53], [-0.31, 8.49, 37.57], [-5.66, 9.81, 36.96], [-1.12, 6.83, 35.81], [-4.82, 11.5, 35.24], [-3.21, 8.28, 35.24], [1.97, 6.1, 33.96], [-2.66, 10.17, 33.57], [1.83, 4.03, 32.06], [-0.6, 8.72, 32.73], [-2.27, 6.33, 31.2]], "largest_force_eV_per_A": 0.037}, "notes_on_the_results": {"warnings": ["Alone, the slab of FeSi has states deep in its gap, as a face that isn't fully reconstructed does. Its bare levels, the dipole and the work may therefore be far from a real surface's, and so may the line-up where the crystals hardly bond.", "The joined cell has next to no gap in r²SCAN, so the offsets depend on how the states there are filled.", "The joined cell has rearranged, moving an atom of Se in GeSe by 1.5 Å, and another search could end elsewhere.", "The calculated cell of GeSe differs in shape from its measured one by over 5%, so the fit and the strains may not be the real crystal's."]}, "run_times": ["structure search with the learned potential PET-MAD and D3 (272 atoms): 1,138 s on 16 vCPUs (AMD EPYC).", "r²SCAN+rVV10 potentials and edges of a bulk crystal in our DFT code, 2 runs (8 atoms): 6 to 7 s each on 16 vCPUs (AMD EPYC).", "HSE06 band edges of a bulk crystal in our DFT code, 2 runs (8 atoms): 10 s each on 16 vCPUs (AMD EPYC).", "r²SCAN+rVV10 relaxation of a slab in our DFT code, 3 runs (80 to 272 atoms): 80 to 1,394 s each on 16 vCPUs (AMD EPYC, Intel Xeon).", "r²SCAN+rVV10 single point of a slab in our DFT code, 3 runs (80 to 272 atoms): 81 to 965 s each on 16 vCPUs (AMD EPYC, Intel Xeon)."]}